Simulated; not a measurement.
{"formula": "GeAsTe3", "space_group": "P-31m", "property": "surface energy and band edges", "of": {"face": "(1 0 -1 3)", "termination": "Te, with Te at 0.78 Å, half a plane of Ge at 1.42 Å, Te at 1.57 Å, As at 1.79 Å, Te at 2.21 Å and Te at 2.99 Å beneath it as cut"}, "method": {"name": "r²SCAN+rVV10 on a slab, with HSE06 for the band edges that are marked so", "program": "dft", "known_error": "In our tests on ten faces, ionisation energies were on average 0.4 eV off in HSE06 and 0.8 in r²SCAN, and up to 1.1 and 1.7 too low (MgO), and seven faces' affinities 0.3 and 0.4 eV off on average, and up to 0.9 and 1.2; the surface energy is untested."}, "notes": ["Layers, chains or molecules can stay where the learned potential left them, with forces under the limit, so the outer atoms' moves are unsure.", "The cut isn't flat, but goes round some atoms.", "The cut breaks 2.9 As–Te (2.94 Å) bonds per nm², for the two new faces together.", "The slab is bare and stoichiometric. A learned potential (PET-OMat) chose its cut and starting positions, from which r²SCAN+rVV10 relaxed it, with its middle held. A reconstruction may have been missed.", "The values leave out spin–orbit coupling."], "caution": "The crystal's structure or ground state is in some doubt; see the notes after the results.", "values": {"surface_energy_J_per_m2": 0.26, "ionisation_energy_eV": 4.77, "electron_affinity_eV": 4.35, "ionisation_energy_hse06_eV": 4.9, "electron_affinity_hse06_eV": 4.24, "gap_at_face_eV": 0.42, "tensile_surface_stress_averaged_over_directions_N_per_m": 0.1, "outer_atoms_move_out_from_slab_middle_A": {"Te": -0.07}}, "structure": {"cell": {"a": 7.033, "c": 7.112}, "sites": [["Ge", "2e", 0, 0, 0.1668], ["As", "2c", "1/3", "2/3", 0], ["Te", "6k", 0.355, 0, 0.2624]], "relaxed_in": "r²SCAN+rVV10", "starting_structure": "a guess, made by putting other elements into another crystal's structure, and relaxing or resizing it with learned potentials", "slab": {"atoms": 80, "thickness_A": 17.7, "surface_cell": {"a": 7.03, "b": 19.92, "gamma": 79.8}}}, "ground_state": {"method": "r²SCAN+rVV10", "program": "dft", "energy_above_hull_meV_per_atom": 15, "magnetic_order": "none"}, "notes_on_the_results": {"notes": ["The remaining notes are on the crystal's structure and ground state.", "In r²SCAN+rVV10, a gap as narrow as this crystal's is often half the real one, or less."]}, "run_times": {"this_property": ["The learned potential PET-OMat, first guess at the structure, which DFT may not use (10 atoms): 9 s on 4 vCPUs (Intel Xeon).", "The learned potential PET-OMat, screening and relaxations of candidate slabs, 3 runs (at most 128 atoms): from 41 s (1 face) to 2.6 min (13 faces) on 16 vCPUs, summing to 4.6 min.", "r²SCAN+rVV10 relaxation in a fixed cell, 7 runs (cell with vacuum): from 14 s (20 atoms, 16 k-points, 5 steps) to 4.3 min (80 atoms, 8 k-points, 7 steps) on 16 vCPUs (AMD EPYC), summing to 14 min.", "r²SCAN+rVV10 single point, 5 runs: from 13 s (20 atoms, 9 k-points, cell with vacuum) to 41 s (10 atoms, 128 k-points) on 4 vCPUs (AMD EPYC), summing to 2.2 min.", "r²SCAN+rVV10 single point, 8 runs (cell with vacuum): from 12 s (30 atoms, 16 k-points) to 2.1 min (80 atoms, 8 k-points) on 16 vCPUs (AMD EPYC), summing to 6.0 min.", "r²SCAN+rVV10 single point with band energies, 3 runs (cell with vacuum): from 17 s (30 atoms, 16 k-points, bands at 7 k-points) to 4.5 min (80 atoms, 8 k-points, bands at 11 k-points) on 16 vCPUs (AMD EPYC), summing to 7.0 min.", "r²SCAN+rVV10 single point with band energies (10 atoms, 4×4×4 k-mesh, bands at 1 k-point): 10 s on 4 vCPUs (AMD EPYC).", "HSE06 single point with band energies (10 atoms, 4×4×4 k-mesh, bands at 4 k-points): 39 s on 16 vCPUs (AMD EPYC).", "HSE06 single point (20 atoms, 9 k-points, cell with vacuum): 3.0 min on 16 vCPUs (AMD EPYC).", "HSE06 single point, 2 runs (cell with vacuum): 2.2 h (40 atoms, 6 k-points) and 2.4 h (50 atoms, 3 k-points) on 32 vCPUs (AMD EPYC).", "Together these used 156 vCPU-hours.", "These runs were for 4 cuts of its faces together."]}}